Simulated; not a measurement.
{"kind": "the pinning of a ferroelectric domain wall by a point defect", "material": "LiNbO₃", "phase": "the lithium niobate structure (R3c, on hexagonal axes), whose non-polar parent is R-3c", "condition": "on its own relaxed lattice", "wall": "180° wall on (11-20), the Y wall", "defect": "Sn in place of Nb, with a charge of −1", "site": "at (0.5, 0.5, 0.5) of the non-polar parent's rhombohedral cell", "method": "Plane-wave PAW DFT at 0 K, with no applied field and no zero-point energy, in our DFT code, whose builds are named with the runs below. The main method is r²SCAN+rVV10, on whose forces the structures were relaxed. The periodic cell has 220 sites and two walls, and is 28 Å long. Its vectors are held at the clean cell's, midway through a step. The defect repeats every 8.9 Å along the wall, one to 82 Å², and every energy is for that area. A uniform background balances its charge, with no correction. Its images make a charged sheet, whose field can attract a wall that is more polarisable than a domain. One wall was put at 4 places, 2.6 Å apart. At each, the defect began on its own site, wherever the switching had carried that, and its diffusion wasn't searched. Deep in a domain the defect lies 9.0 Å or more from either wall. Each time DFT relaxed it, the learned potential PET-MAD then relaxed 11 shaken copies, and DFT tried the lowest other forms that it found, and those from the wall's other places, if any. A wall's stated distance leaves out any slide or lean of under a fifth of a step. At its lowest place, the host's moves and any empty site count from a clean cell whose wall lies only about there, which can shift them by 0.1 Å or more. A climbing elastic band joins each place to the next. It began on the clean wall's path, and on another too where PET-MAD found a lower one from other orders of the moving rows. The values in r²SCAN, PBEsol, LDA and HSE06 are single points on the main method's structures, stretched to each one's own lattice, which tend to agree better than separate relaxations would. A step has separate humps for Li's and Nb's crossings, and the LDA's higher one can differ from the main method's, so no barrier is given in the LDA, and its energies at the bands' tops may lie under its own tops. Our DFT code's energies are on a shifted 2×2×1 k-mesh, at a cutoff of 540 eV (510 in HSE06). Its search for lower electronic states was on for each of those points, which were closed shells, without spin.", "numerical_checks": "For 55 cases in AlN, GaN and ZnO, a cell of 1.5 or 2 times the area, with longer columns, changed 54 bindings by 0.012 eV on average (7% of their mean size, and 0.15 eV at most, though some under 0.04 eV rose by half or more), and one by 0.22 eV, or 46% (GaN's N vacancy with a charge of +3, which took another form in the wider cell). But the barrier through the defect, less the clean wall's, fell in 46 of the 47 that have one, on average by about 100% of its mean size, and in nine enough to change its sign. For three defects in PbTiO₃, at 2.25 times the area, those two changes were 27% and 87%. For six at HfO₂'s Pbca wall, at twice the area, they were 7% and 104%, and for a charged vacancy the second changed sign. At another of HfO₂'s (010) walls three bindings fell by 8 to 38%, most for a charged vacancy that had held the wall partway through a step. So barriers, and such bindings, hold only for the cell that is named. Other walls of fluorites, and the niobates, hadn't been compared so. In 16 cases VASP's bindings on the same structures differed by 4% on average. Three times as many shaken copies changed none of 15 defects in AlN, HfO₂ and PbTiO₃ by over 1 meV, but shakes can miss a lower form altogether. Only fluorites can have had such starts, and the method says if they did. ", "series": ["The 180° wall on (11-20), the Y wall, in LiNbO₃, on its own relaxed lattice, with a defect at (0.5, 0.5, 0.5) of the non-polar parent's rhombohedral cell, in a supercell of 220 sites, changing the defect"], "lab_check": "No measured barrier or binding energy was found, nor any directly measured wall energy, so those are unchecked. The main method met all three marks on walls' structure, which were set beforehand. Across LiNbO₃'s Y wall Nb's shift changes by 55.5 pm, against an imaged 55 (1% more), and goes from −90% to +90% in 4.8 Å, against 2.6 to 5.2 (arXiv:1807.06525). The Y wall is 11% lower than the X wall, and is the one that real domains favour (as quoted in arXiv:1611.02059).", "frame": "The wall lies in the xy plane, with the domain A above it and B below, and a step moves it upwards, so that B grows. From the non-polar parent, A's cations are shifted against its anions towards +x, and B's towards −x, and at a 90° wall both towards +z as well. A row is a line of atoms along x.", "meanings": "The binding energy is how far the lowest of the wall's places lies below the defect deep in the domain that it prefers. It's about zero or negative for a defect that repels the wall. The highest climb is the largest rise from any place to a later one as the wall passes, where steps beyond those calculated are taken to have the clean barrier.", "binding_energy_eV": {"r²SCAN+rVV10": 0.165, "r²SCAN": 0.168, "PBEsol": 0.138, "LDA": 0.122, "HSE06": 0.166}, "energy_deep_in_B_less_that_deep_in_A_eV": {"r²SCAN+rVV10": -0.001, "r²SCAN": -0.003, "PBEsol": -0.001, "LDA": 0.003, "HSE06": -0.005}, "clean_wall's_barrier_eV": {"r²SCAN+rVV10": 0.212, "r²SCAN": 0.214, "PBEsol": 0.172}, "barrier_of_the_step_through_the_defect_upwards_and_downwards_eV": {"r²SCAN+rVV10": [0.14, 0.139], "r²SCAN": [0.126, 0.125], "PBEsol": [0.113, 0.113], "HSE06": [0.109, 0.108]}, "highest_climb_to_pass_the_defect_upwards_and_downwards_eV": {"r²SCAN+rVV10": [0.377, 0.378], "r²SCAN": [0.381, 0.384], "PBEsol": [0.309, 0.31], "HSE06": [0.385, 0.39]}, "as_the_wall_passes": {"states": ["defect deep in A", "wall 3.9 Å below the defect", "top of band 1", "wall 1.3 Å below the defect", "top of band 2", "wall 1.3 Å above the defect", "top of band 3", "wall 3.8 Å above the defect", "defect deep in B"], "energies_eV": {"r²SCAN+rVV10": [0.0, -0.037, 0.092, -0.166, -0.026, -0.165, 0.09, -0.037, -0.001], "r²SCAN": [0.0, -0.04, 0.085, -0.171, -0.045, -0.17, 0.071, -0.041, -0.003], "PBEsol": [0.0, -0.027, 0.076, -0.139, -0.026, -0.138, 0.08, -0.026, -0.001], "LDA": [0.0, -0.015, 0.074, -0.122, 0.005, -0.121, 0.113, -0.011, 0.003], "HSE06": [0.0, -0.04, 0.084, -0.171, -0.062, -0.17, 0.051, -0.043, -0.005]}}, "in_r²SCAN+rVV10": {"clean_wall_energy_mJ_per_m2": 174, "single_domain": {"lattice_Å": {"a": 5.117, "c": 13.838}, "change_of_polarisation_as_the_wall_passes_by_Berry_phases_µC_per_cm2": 165.4}, "deep_in_A": {"Sn in place of Nb": {"distances_to_the_nearest_counter_ions_Å": [2.01, 2.01, 2.02, 2.1, 2.1, 2.1], "Bader_charge": 2.62}, "furthest_move_of_a_host_atom": "O, by 0.12 Å"}, "deep_in_B": {"Sn in place of Nb": {"distances_to_the_nearest_counter_ions_Å": [2.01, 2.01, 2.02, 2.1, 2.1, 2.1], "Bader_charge": 2.62}, "furthest_move_of_a_host_atom": "O, by 0.11 Å"}, "at_the_lowest_of_the_wall's_places": {"Sn in place of Nb": {"distances_to_the_nearest_counter_ions_Å": [2.01, 2.03, 2.03, 2.06, 2.07, 2.08], "Bader_charge": 2.63}, "furthest_move_of_a_host_atom": "Nb, by 0.10 Å"}}, "from_the_last_filled_level_to_the_first_empty_one_on_the_k-mesh_deep_in_A_deep_in_B_and_at_the_lowest_place_eV": {"r²SCAN+rVV10": [3.56, 3.56, 3.52], "HSE06": [4.56, 4.56, 4.51], "with_the_walls_and_no_defect": {"r²SCAN+rVV10": 3.61, "HSE06": 4.6}}, "structure_in_r²SCAN+rVV10": {"about": "The atoms within 3.9 Å of the defect at the lowest of the wall's places, in Å from it.", "atoms": ["Sn 0.000 0.000 0.000", "O 1.036 -1.388 1.024", "O 1.051 1.597 0.678", "O 1.140 -0.097 -1.680", "O -1.188 1.358 -1.003", "O -1.297 -1.467 -0.673", "O -1.330 0.138 1.588", "Li -2.972 -0.027 0.035", "Li -0.580 2.936 0.033", "Li -0.606 -1.489 2.538", "Li 0.527 1.531 -2.581", "Li 1.699 1.531 2.548", "Li 1.683 -2.983 0.024", "Li -1.763 -1.468 -2.603", "Nb 2.140 -1.442 -2.510", "O 1.005 -0.143 3.469", "O -1.104 0.192 -3.507", "Nb -2.202 1.512 2.544", "O 1.194 -2.960 -1.919", "Nb 2.338 2.899 0.001", "Nb 2.376 -1.433 2.485", "Nb -2.249 -2.976 -0.030", "O 1.138 3.175 -1.610", "O -1.297 3.006 1.890", "Nb -2.435 1.481 -2.516", "O -1.327 -3.159 1.650", "O 3.323 0.063 1.893"]}, "run_times": ["r²SCAN+rVV10 relaxation of the unit cell in our DFT code, with starts or steps proposed by the learned potential PET-MAD, and its Berry phases (10 atoms): 77 s on 8 vCPUs (AMD EPYC).", "r²SCAN+rVV10 relaxations and elastic bands of a clean wall in our DFT code, with starts or steps proposed by the learned potential PET-MAD (110 atoms): 1,343 s on 8 vCPUs (AMD EPYC).", "r²SCAN+rVV10 single points in our DFT code, with a search for lower electronic states, 3 runs (110 to 220 atoms): 279 to 1,785 s each on 16 vCPUs (AMD EPYC, Intel Xeon).", "r²SCAN+rVV10 relaxations and elastic bands of the clean wall in the defect's cell, in our DFT code, with starts or steps proposed by the learned potential PET-MAD (220 atoms): 1,283 s on 32 vCPUs (AMD EPYC).", "r²SCAN+rVV10 relaxations of the defect with the wall at one place, in our DFT code, with starts or steps proposed by the learned potential PET-MAD, 6 runs (220 atoms): 281 to 622 s each on 16 vCPUs (AMD EPYC, Intel Xeon).", "r²SCAN+rVV10 relaxations in our DFT code, where the defect's forms at the wall's places differed, from each other's: 6 s on 16 vCPUs (AMD EPYC).", "r²SCAN+rVV10 elastic bands of one step of the wall, in our DFT code, with starts or steps proposed by the learned potential PET-MAD, 3 runs (220 atoms): 1,614 to 3,585 s each on 16 vCPUs (AMD EPYC, Intel Xeon).", "r²SCAN relaxation of the unit cell in our DFT code, with starts or steps proposed by the learned potential PET-MAD, and its Berry phases (10 atoms): 94 s on 8 vCPUs (AMD EPYC).", "r²SCAN single points in our DFT code, with a search for lower electronic states, 2 runs (220 atoms): 487 to 1,410 s each on 16 vCPUs (AMD EPYC).", "PBEsol relaxation of the unit cell in our DFT code, with starts or steps proposed by the learned potential PET-MAD, and its Berry phases (10 atoms): 50 s on 8 vCPUs (AMD EPYC).", "PBEsol single points in our DFT code, with a search for lower electronic states, 2 runs (220 atoms): 149 to 314 s each on 16 vCPUs (AMD EPYC).", "LDA relaxation of the unit cell in our DFT code, with starts or steps proposed by the learned potential PET-MAD, and its Berry phases (10 atoms): 43 s on 8 vCPUs (AMD EPYC).", "LDA single points in our DFT code, with a search for lower electronic states, 2 runs (220 atoms): 140 to 397 s each on 16 vCPUs (AMD EPYC, Intel Xeon).", "HSE06 relaxation of the unit cell in our DFT code, with starts or steps proposed by the learned potential PET-MAD (10 atoms): 138 s on 8 vCPUs (AMD EPYC).", "HSE06 single points in our DFT code, with a search for lower electronic states (220 atoms): 99 s on one H200.", "HSE06 single points in our DFT code, with a search for lower electronic states (220 atoms): 163 s on one H100."]}